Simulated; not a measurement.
{"subject": "Segregation of Mg in place of Ru to the coincidence interface of RuAl(110) with Ti-terminated TiN(111)", "series": ["Guests in place of Ru at the coincidence interface of RuAl(110) with Ti-terminated TiN(111), in which the guest changes", "Mg in place of Ru at the interfaces of RuAl (CsCl type), in which the other material or the faces that meet changes"], "method": "Plane-wave PAW r²SCAN, at a cutoff of 510 eV, with no spin–orbit coupling, zero-point energy or entropy. The periodic cell has 303 sites and one guest for every 1.64 nm² of the interface, 8.9 Å from its images. Its size is fixed, and its second interface, whose atoms are held, is 12.9 Å away across the RuAl. The learned potential PET-MAD proposed forms at the interface from 101 starts. r²SCAN relaxed 12 of those forms, mostly the likeliest to be lowest. The perfect crystal, in a cell of 128 sites, was searched likewise. Throughout, the perfect crystal included, the guest replaces one Ru atom. It may prefer another sort of site, which isn't compared here. A guest beside a vacancy wasn't tried, and a large one may lie lower there. Nor was it tried on the sites of the TiN or inside that, where it may lie lower. Relaxations ran to 0.015 eV/Å, looser than the program's default, on 3 k-points with a Gaussian smearing of 0.25 eV. Each energy is a single point on 17 k-points, at a smearing of 0.15 eV, with a search for lower electronic states, extrapolated to no smearing. In those the program solves a few k-points and interpolates to the rest, which isn't its default, and the search's trials take a coarser mesh. The other cells' meshes are about as dense. The other methods are such single points on r²SCAN's lowest structures, scaled to their own volume of RuAl: PBEsol (480 eV, lengths × 0.9975) and RPBE (480 eV, lengths × 1.0131). Neighbours are an element's atoms up to 1.25 times as far as its nearest. A segregation energy is a form's energy less that of the guest's lowest form in the perfect crystal, so a negative one means that the interface binds it. Whether the guest would dissolve or precipitate isn't tested.", "known_errors": "In our tests on 6 cases at interfaces, twice the area moved the lowest segregation energy by 0.04 eV on average (8% of the mean size, and at most 0.11 eV), and the change in the work of separation by 0.07 eV on average (8% of the mean size, and at most 0.18 eV). Harder searches on other potentials found a form over 0.05 eV lower, in the bulk or at the interface, in none of 20 random cases, and on the faces in 4 of 20. None of those tests had a compound wire or SiO2. ", "lab_check": "Too few measurements could be compared to pass or fail our segregation energies at interfaces. Against the only one, a loosely measured enthalpy at Al's interface with Al₂O₃, r²SCAN bound the guest too weakly, by 57% of the measured size.", "clean_interface": {"method": "r²SCAN", "surface_cells_of_wire_and_partner": [13, 21], "angle_between_their_shortest_lattice_vectors_deg": 11.3, "wire_strain_percent": 0, "partner_principal_strains_percent": [1.7, -1.2], "wire_thickness_A": 12.9, "partner_thickness_A": 9.5, "wire_atoms_in_a_full_layer": 26, "wire_atoms_added_at_the_interface": 0, "wires_outer_layers": [{"atoms": 26, "spacing_from_the_partners_first_layer_A": 2.29}], "pairs_across_the_interface": {"Al-N": {"shortest_A": 3.57}, "Al-Ti": {"shortest_A": 2.63, "within_3.37_A": {"pairs_per_nm2": 20.8, "mean_A": 2.97}}, "Ru-N": {"shortest_A": 3.34}, "Ru-Ti": {"shortest_A": 2.37, "within_3.67_A": {"pairs_per_nm2": 28.1, "mean_A": 2.94}}}, "work_of_separation_J_m2": 4.7, "work_of_parting_one_layer_within_the_wire_J_m2": 4.18, "found_by": "learned potentials' searches over translations and the number of the wire's formula units, with the lowest forms relaxed in r²SCAN. The orientation and termination were chosen, and the interface was kept sharp."}, "in_the_perfect_crystal": [{"form": "in place of Ru", "r²SCAN": {"site_without_the_guest": {"neighbours": "8 Al at a mean 2.58 Å and 6 Ru at a mean 2.98 Å", "Voronoi_volume_A3": 13.3}, "guest_to_neighbours_A": {"Al": [2.74, 2.74, 2.74, 2.74, 2.74, 2.74, 2.74, 2.74], "Ru": [2.91, 2.91, 2.91, 2.91, 2.91, 2.91]}, "guest_Voronoi_volume_A3": 14.7, "largest_move_of_the_host_A": 0.16, "guest_Bader_charge_e": 1.57}}], "at_the_interface": [{"form": "in place of Ru, 3.2 Å from the plane", "such_places_per_nm2": 0.61, "r²SCAN": {"site_without_the_guest": {"neighbours": "8 Al at a mean 2.58 Å and 6 Ru at a mean 3.01 Å", "Voronoi_volume_A3": 13.3}, "guest_to_neighbours_A": {"Al": [2.69, 2.71, 2.72, 2.73, 2.75, 2.77, 2.78, 2.79], "Ru": [2.84, 2.85, 2.93, 2.98, 2.98, 3.01]}, "guest_Voronoi_volume_A3": 14.8, "largest_move_of_the_host_A": 0.21, "guest_Bader_charge_e": 1.57, "segregation_energy_eV": -0.01}}, {"form": "in place of Ru, 3.2 Å from the plane", "such_places_per_nm2": 0.61, "r²SCAN": {"site_without_the_guest": {"neighbours": "8 Al at a mean 2.58 Å and 6 Ru at a mean 3.02 Å", "Voronoi_volume_A3": 13.3}, "guest_to_neighbours_A": {"Al": [2.67, 2.72, 2.73, 2.73, 2.75, 2.75, 2.75, 2.8], "Ru": [2.81, 2.85, 2.9, 2.94, 2.96, 3.12]}, "guest_Voronoi_volume_A3": 14.7, "largest_move_of_the_host_A": 0.19, "guest_Bader_charge_e": 1.57, "segregation_energy_eV": 0.02}}, {"form": "in place of Ru, 3.3 Å from the plane", "such_places_per_nm2": 0.61, "r²SCAN": {"site_without_the_guest": {"neighbours": "8 Al at a mean 2.57 Å and 6 Ru at a mean 3.01 Å", "Voronoi_volume_A3": 13.2}, "guest_to_neighbours_A": {"Al": [2.68, 2.72, 2.72, 2.73, 2.73, 2.74, 2.74, 2.78], "Ru": [2.81, 2.85, 2.9, 2.93, 2.94, 3.16]}, "guest_Voronoi_volume_A3": 14.7, "largest_move_of_the_host_A": 0.2, "guest_Bader_charge_e": 1.57, "segregation_energy_eV": 0.02}}, {"form": "in place of Ru, 3.2 Å from the plane", "such_places_per_nm2": 0.61, "r²SCAN": {"site_without_the_guest": {"neighbours": "8 Al at a mean 2.58 Å and 6 Ru at a mean 3.02 Å", "Voronoi_volume_A3": 13.3}, "guest_to_neighbours_A": {"Al": [2.7, 2.71, 2.73, 2.74, 2.74, 2.75, 2.77, 2.78], "Ru": [2.83, 2.87, 2.91, 2.97, 3.02, 3.04]}, "guest_Voronoi_volume_A3": 14.9, "largest_move_of_the_host_A": 0.19, "guest_Bader_charge_e": 1.57, "segregation_energy_eV": 0.03}}, {"form": "in place of Ru, 3.2 Å from the plane", "such_places_per_nm2": 0.61, "r²SCAN": {"site_without_the_guest": {"neighbours": "8 Al at a mean 2.57 Å and 6 Ru at a mean 3.02 Å", "Voronoi_volume_A3": 13.3}, "guest_to_neighbours_A": {"Al": [2.72, 2.72, 2.73, 2.73, 2.74, 2.75, 2.77, 2.77], "Ru": [2.82, 2.89, 2.9, 2.92, 2.97, 3.16]}, "guest_Voronoi_volume_A3": 14.9, "largest_move_of_the_host_A": 0.21, "guest_Bader_charge_e": 1.57, "segregation_energy_eV": 0.04}}, {"form": "in place of Ru, 3.2 Å from the plane", "such_places_per_nm2": 0.61, "r²SCAN": {"site_without_the_guest": {"neighbours": "8 Al at a mean 2.58 Å and 6 Ru at a mean 3.02 Å", "Voronoi_volume_A3": 13.3}, "guest_to_neighbours_A": {"Al": [2.72, 2.72, 2.73, 2.73, 2.74, 2.77, 2.77, 2.77], "Ru": [2.83, 2.88, 2.92, 2.95, 2.96, 3.16]}, "guest_Voronoi_volume_A3": 14.9, "largest_move_of_the_host_A": 0.2, "guest_Bader_charge_e": 1.57, "segregation_energy_eV": 0.08}}, {"form": "in place of Ru, 3.4 Å from the plane (the tightest site)", "such_places_per_nm2": 0.61, "r²SCAN": {"site_without_the_guest": {"neighbours": "8 Al at a mean 2.55 Å and 6 Ru at a mean 3.01 Å", "Voronoi_volume_A3": 12.9}, "guest_to_neighbours_A": {"Al": [2.64, 2.65, 2.69, 2.69, 2.72, 2.72, 2.73, 2.75], "Ru": [2.77, 2.82, 2.9, 2.93, 3.02, 3.16]}, "guest_Voronoi_volume_A3": 14.3, "largest_move_of_the_host_A": 0.18, "guest_Bader_charge_e": 1.57, "segregation_energy_eV": 0.31}}, {"form": "in place of Ru, 0.9 Å from the plane (the roomiest site)", "such_places_per_nm2": 0.61, "r²SCAN": {"site_without_the_guest": {"neighbours": "2 Ti at a mean 2.58 Å, 6 Al at a mean 2.65 Å and 4 Ru at a mean 3.11 Å", "Voronoi_volume_A3": 14.6}, "guest_to_neighbours_A": {"Al": [2.68, 2.68, 2.7, 2.73, 2.81, 2.83], "Ti": [2.79, 2.91, 3.38], "Ru": [2.81, 2.92, 3.07, 3.1], "N": [3.64, 4.08, 4.18]}, "guest_Voronoi_volume_A3": 16.0, "largest_move_of_the_host_A": 0.18, "guest_Bader_charge_e": 1.52, "segregation_energy_eV": 0.51}}], "lowest_form": {"segregation_energy_eV": {"r²SCAN": -0.01, "PBEsol": -0.12, "RPBE": -0.07}, "agreement": "In PBEsol and RPBE the interface binds the guest. In r²SCAN the value is within 0.05 eV of zero. They span 0.11 eV, or 92% of the largest."}, "cohesion": {"method": "The cell is parted between its two materials by 13 Å of vacuum, with a dipole correction, and relaxed. The change in the work of separation is the guest's energy on the faces less that in its lowest form at the interface (Rice and Wang's measure), so a positive one strengthens it and a negative one embrittles it. This is ideal brittle parting, with no plasticity, and it matters only as far as the guest gathers there. r²SCAN relaxed 2 of the potential's forms on the faces. The two materials stay joined at the cell's second interface.", "lab_check": "This sort missed its lab check, of the sign of a guest's effect on adhesion. With the guest in the lowest form that counted on either face, r²SCAN (in some cases r²SCAN+rVV10) had the right sign in 12 of 13 cases where it lowers a measured adhesion, and in 6 of 11 where it raises one (3 of 11 before we found values on oxides' faces unsound, and stopped counting them). With the guest kept on the wire's face those were 9 of 13 and 9 of 11. Most of the measurements are loose, and a bare face can be far more reactive than a real one.", "doubts": ["Some of these results are doubtful; see the notes after them."], "with_the_guest_on_the_face_of_the_wire": {"form": "in place of Ru, 0.5 Å beyond the outermost plane of the face of RuAl", "r²SCAN": {"site_without_the_guest": {"neighbours": "6 Al at a mean 2.58 Å and 4 Ru at a mean 2.99 Å"}, "guest_off_that_site_A": 0.48, "guest_to_neighbours_A": {"Al": [2.8, 2.8, 2.81, 2.81, 3.0, 3.02], "Ru": [2.95, 2.96, 3.26, 3.28]}, "largest_move_of_the_host_A": 0.19, "guest_Bader_charge_e": 1.49, "change_in_work_function_eV": -0.11, "segregation_energy_eV": -1.53}, "change_in_work_of_separation_eV_per_guest": {"r²SCAN": -1.52, "PBEsol": -1.57, "RPBE": -1.37}, "at_this_coverage": {"r²SCAN": {"J_m2": -0.15, "percent_of_the_clean_work": -3.2}}, "agreement": "The methods agree on the sign. In r²SCAN, PBEsol and RPBE it lowers the work of this parting, which may not be the easiest. They span 0.20 eV, or 13% of the largest."}, "with_the_guest_on_the_face_of_the_other_material": "No form there counted, so there's no value, though that parting may be the easier one.", "notes_on_the_results": {"doubts": ["In r²SCAN, PBEsol and RPBE, on the faces, the cell without the guest is magnetic, and the guest can change its moments.", "The clean RuAl parts more easily within itself, so this isn't where the joint would break, and its own atoms may also gain by staying on the other face."]}}, "structure": {"about": "The lowest form at the interface, relaxed in r²SCAN, in Å, from the guest outwards. The interface is normal to z.", "cell": [[-2.983, 8.436, 0.0], [-17.896, -4.218, 0.0], [0.049, 0.296, 22.402]], "atoms": "Mg 0.00 0.00 0.00; Al 1.64 -0.02 2.13; Al -1.62 -2.17 0.04; Al -1.56 0.01 -2.23; Al 1.67 2.16 0.04; Al -1.59 2.24 0.07; Al 1.63 -0.01 -2.24; Al 1.65 -2.23 0.07; Al -1.73 0.07 2.18; Ru 0.04 2.03 -1.99; Ru 0.03 -2.03 -2.00; Ru -2.93 0.04 0.01; Ru 2.98 -0.04 0.00; Ru 0.04 2.00 2.22; Ru 0.03 -1.97 2.27; Ru 0.00 -4.14 0.05; Ru 0.09 4.15 0.03; Ru -2.98 2.13 -2.06; Ru -2.98 -2.09 -2.12; Ru 0.04 0.00 -4.22; Ru 3.05 2.09 -2.10; Ru 3.03 -2.13 -2.08; Ru 3.09 2.01 2.25; Ru -3.17 -2.03 2.23; Ru -3.02 2.23 2.28; Ru 3.13 -2.20 2.31; Ti -0.38 -0.40 4.46; Al -1.51 -4.07 2.05; Al -1.46 2.11 -4.11; Al -1.37 4.19 2.06; Al 1.67 4.10 2.05; Al 1.53 2.11 -4.14; Al -1.46 -2.11 -4.19; Al 1.52 -2.11 -4.17; Al -1.47 -4.19 -2.12; Al 1.52 -4.21 -2.07; Al 1.54 4.19 -2.12; Al -4.50 -2.06 -0.05; Al -4.46 0.01 -2.15; Al -4.47 2.16 0.04; Al 4.57 -0.13 1.99; Ti 1.51 1.86 4.37; Al 4.55 2.06 0.01; Al 4.51 -0.02 -2.18; Al -4.60 0.09 2.04; Al 4.55 -2.17 0.02; Ru -3.01 -4.20 -0.04; Ti -1.46 2.39 4.37; Ru -2.98 -0.01 -4.27; Ru 3.09 4.20 -0.02; Ti 2.55 -1.02 4.45; Ru 3.04 0.01 -4.29; Ti 0.52 -3.23 4.39; Ti -3.37 0.19 4.50; Ti -2.35 -2.60 4.43; N 1.22 0.16 5.58; N -1.75 0.74 5.59; Ru 0.02 -4.22 -4.20; Ru 0.02 4.23 -4.20; Ru -5.96 0.04 -0.04; Ru 6.01 -0.06 -0.08; N -0.74 -2.07 5.61; N 0.19 2.96 5.60; Al -4.57 -4.07 1.87; Ti 0.45 4.62 4.44; Ti 4.50 1.30 4.40; Al -1.40 -0.03 -6.30; Al -4.47 2.10 -4.18; Al -4.44 -2.13 -4.26; Al -4.44 -4.21 -2.23; Al 4.50 -2.11 -4.22; Al 1.53 0.02 -6.34; Al 4.67 4.13 1.99; Al 4.51 2.13 -4.24; Al 4.52 4.20 -2.19; N 2.17 -2.68 5.60; Ru 0.04 2.14 -6.22; Ru 0.03 -2.12 -6.31; Ru -5.95 2.13 -2.12; Ru -5.95 -2.10 -2.18; Ru -2.95 -4.23 -4.28; Ru 6.00 2.09 -2.15; Ru 6.01 1.99 2.24; Ru 3.01 4.23 -4.26; Ru 6.01 -2.14 -2.14; Ru -5.98 2.24 2.29; Ru -6.17 -2.05 2.14; N 3.17 2.37 5.60; N -3.70 -1.48 5.60; Ti -0.12 1.28 6.77; Ti -4.42 2.95 4.40; Ti 3.43 4.03 4.45; Ru 6.20 -2.23 2.21; N 4.16 -0.43 5.56; Ti 0.88 -1.54 6.80; Ti -5.31 -2.00 4.35; Ti 5.45 -1.61 4.39; N -2.77 3.54 5.60; Ti -2.08 -0.93 6.81; Ru -2.95 2.07 -6.22; Ru -5.96 -4.18 -0.19; Ru 2.99 -2.08 -6.32; Ru 2.99 2.17 -6.32; Ru -2.92 -2.15 -6.36; Ru -5.94 -0.02 -4.30; Ru 6.03 4.18 -0.08; Ru 5.98 0.01 -4.32; Ti 2.85 0.70 6.77; N -4.73 1.32 5.57; N -2.75 -4.29 5.55; Ti -3.08 1.86 6.78; Al 1.48 -4.21 -6.27; Al -7.45 2.12 -0.05; Al -4.40 -0.07 -6.38; Al -7.43 0.01 -2.20; Al 7.48 2.08 -0.07; Ti -6.37 0.80 4.36; Al -7.48 -2.09 -0.11; Al 1.47 4.27 -6.33; Al 7.55 -0.14 1.86; Al -1.46 -4.26 -6.35; Al -7.53 0.07 1.97; Al 7.47 -0.02 -2.25; Ti -1.12 -3.75 6.79; Al 4.48 0.05 -6.44; Al 7.55 -2.15 -0.07; Ti 1.86 3.50 6.79; Ti -4.38 -4.89 4.40; Ti -1.13 4.09 6.81; N -0.45 -0.39 8.04; Ti 3.85 -2.14 6.77; N 5.12 -3.27 5.56; N 1.54 1.82 8.03; Ti -5.07 -0.34 6.77; N 2.53 -1.01 8.03; Ru -5.93 -4.24 -4.35; Ti -4.08 -3.16 6.74; N 6.18 1.77 5.57; Ru 5.99 4.23 -4.33; N -1.44 2.42 8.05; Al -1.44 2.08 -8.14; Ti 6.50 3.41 4.38; Ru 0.14 0.09 -8.59; Al 1.46 2.25 -8.26; N 0.54 -3.21 8.05; Ti 7.47 0.67 4.41; Al 1.45 -2.08 -8.34; Al -7.45 -4.20 1.74; N -6.69 -0.89 5.54; N -3.43 0.21 8.03; N -5.72 -3.69 5.49; Al -1.35 -2.18 -8.37; N -2.43 -2.61 8.02; N 5.15 4.56 5.50; Ti 4.86 2.90 6.75; Al -7.42 2.09 -4.28; Al -7.42 -2.13 -4.30; Al -7.44 -4.22 -2.28; Al 7.56 4.18 1.93; Al 7.47 -2.11 -4.28; Al 7.49 4.21 -2.22; Al 7.48 2.11 -4.30; Al -4.41 -4.28 -6.45; Al 4.46 4.27 -6.42; Ti 5.82 0.08 6.75; Ru -8.92 0.00 -0.09; Ru -5.92 2.04 -6.36; Ru 5.95 -2.06 -6.37; Ru -2.72 -0.07 -8.54; Ru -5.89 -2.16 -6.40; Ru 8.97 -0.03 -0.18; Ru 5.97 2.15 -6.40; N 7.12 -1.03 5.53; Ru 2.99 0.11 -8.64; N 4.53 1.20 8.00; N 0.54 4.62 8.04; Ru 8.86 2.01 2.19; Ti 1.19 0.13 9.28; Ru -8.86 2.24 2.17; Ti -6.06 2.46 6.75; Ru -8.92 2.11 -2.20; Ru -8.93 -2.12 -2.20; Ru 8.99 -2.13 -2.21; Ti -8.33 -1.41 4.35; Ti -1.80 0.76 9.30; Ru -0.18 4.26 -8.51; Al -4.35 1.94 -8.27; Ti -0.78 -2.08 9.29; Ti -7.40 -4.20 4.37; Ru -0.04 -4.37 -8.57; N 3.53 4.02 8.00; N -4.42 3.02 8.02; Al 4.36 -2.01 -8.39; Ru 9.19 -2.15 2.11; N -7.73 1.92 5.52; Ti 8.38 -2.21 4.34; Al -4.29 -2.20 -8.44; Al 4.42 2.24 -8.39; Ti 0.23 2.94 9.29; Al -7.39 -0.05 -6.45; N 5.52 -1.61 8.00; N -5.42 -2.02 7.98; Al 7.46 0.03 -6.45; Ru -8.92 -0.01 -4.34; Ti 2.23 -2.68 9.31; Ti 6.83 -2.74 6.73; Ru 8.97 0.00 -4.35; Ru 2.81 4.35 -8.61; Ti -7.05 -2.57 6.70; Ti 3.23 2.32 9.26; Ti -3.78 -1.47 9.23; Ru -2.91 -4.36 -8.69; Ti 4.18 -0.49 9.25; N -6.42 0.80 7.98; Ti -2.77 3.55 9.28; N -4.43 -4.82 7.98; Ru -5.74 -0.10 -8.63; Ti -9.44 1.42 4.34; Ru 5.93 0.13 -8.66; Ti -8.07 0.27 6.72; Ti -4.77 1.35 9.27; Ti -6.08 -5.36 6.72; N -0.13 1.26 10.49; Ti -2.79 -4.27 9.26; Al -10.37 2.10 -0.13; Ti 7.86 2.28 6.72; N 8.18 3.93 5.50; N 0.86 -1.52 10.50; Al -7.43 -6.33 -4.32; Al -7.41 -4.25 -6.47; N -2.16 -0.92 10.46; Al 7.48 4.22 -6.47; N 9.17 1.15 5.51; Ti -0.57 -0.70 -10.75; Ti 6.82 5.09 6.69; Ti 2.22 5.14 9.27; N 2.87 0.64 10.43; N 6.52 3.41 7.98; N 7.51 0.59 7.97; Ti 1.52 1.44 -10.81; Ti -1.50 2.10 -10.77; Ti 8.82 -0.54 6.71; N -3.13 1.88 10.52; Ti 2.50 -1.30 -10.78; Ru -8.90 -2.12 -6.42; N -1.12 -3.73 10.48; Ru -8.91 2.07 -6.43; N 1.92 3.44 10.47; Ru 8.94 -2.09 -6.43; Ti 6.19 1.71 9.24; N -1.08 4.07 10.51; Ti 0.54 -3.53 -10.74; Ti -3.59 -0.11 -10.75; Ru -5.89 -4.31 -8.69; Ru 5.89 4.30 -8.71; Al 7.34 -1.99 -8.44; Al -7.31 -2.18 -8.44; Al -7.40 1.96 -8.43; N 3.90 -2.15 10.50; Ti -2.53 -2.90 -10.77; Ti -6.77 -0.88 9.19; Al 7.50 2.12 -8.42; Ti -5.77 -3.67 9.23; Ti 5.20 4.54 9.24; Ti 0.61 4.32 -10.74; N -5.15 -0.33 10.41; N 10.12 -1.67 5.50; N -4.12 -3.12 10.44; N -8.40 -1.42 7.96; N -7.41 -4.23 7.95; Ti 4.51 0.81 -10.80; Ti 7.18 -1.09 9.21; N 8.51 -2.22 7.97; N 4.89 2.83 10.45; N 5.88 0.03 10.40; Ti 3.55 3.72 -10.79; Ti -4.52 2.78 -10.80; Ti -7.73 1.95 9.22; Ti 5.56 -1.92 -10.84; N -6.10 2.49 10.46; N -9.40 1.40 7.95; Ti -5.55 -2.30 -10.86; Ru -8.89 -0.10 -8.72; Ru 8.96 0.02 -8.67; Ti -6.55 0.49 -10.82; Ti -4.48 -5.05 -10.80; N 6.91 -2.76 10.45; N -7.10 -2.55 10.42; Ti 8.16 3.95 9.20; Al -7.49 -6.32 -8.46; Ti 6.46 3.11 -10.81; Ti 9.17 1.13 9.23; Ti 7.49 0.24 -10.76; N -6.08 -5.35 10.39; N -8.11 0.26 10.38; N 7.83 2.24 10.43; N 6.87 5.07 10.41; N 8.86 -0.55 10.39; Ti 10.18 -1.68 9.19; Ti -7.44 -4.51 -10.77; Ti -8.51 -1.69 -10.85; Ti 8.55 -2.51 -10.83; Ti -9.43 1.13 -10.84"}, "run_times": ["relaxations with the learned potential PET-MAD, which propose the guest's sites, 3 runs (128 to 303 atoms): 35 to 569 s each on 16 vCPUs (AMD EPYC).", "r²SCAN relaxation, 2 runs (128 atoms): 128 to 181 s each on 8 vCPUs (AMD EPYC, Intel Xeon 6975P-C).", "r²SCAN single point, with a search for lower electronic states, in the DFT code, 2 runs (128 to 303 atoms): 37 to 88 s each on one H200.", "r²SCAN single point, with a search for lower electronic states, in the DFT code, 12 runs (128 to 303 atoms): 41 to 279 s each on one H100.", "PBEsol stresses of the perfect crystal, for its lattice, in the DFT code (2 atoms): 5 s on 16 vCPUs (AMD EPYC).", "PBEsol single point, with a search for lower electronic states, in the DFT code, 4 runs (128 to 303 atoms): 21 to 60 s each on one H100.", "PBEsol single point, with a search for lower electronic states, in the DFT code, 3 runs (128 to 303 atoms): 22 to 66 s each on one H200.", "RPBE stresses of the perfect crystal, for its lattice, in the DFT code (2 atoms): 5 s on 16 vCPUs (AMD EPYC).", "RPBE single point, with a search for lower electronic states, in the DFT code, 7 runs (128 to 303 atoms): 24 to 63 s each on one H100.", "r²SCAN relaxation, 2 runs (303 atoms): 16 to 90 s each on one H200.", "r²SCAN relaxation, 12 runs (303 atoms): 347 to 632 s each on 16 vCPUs (AMD EPYC, Intel Xeon).", "r²SCAN relaxation, 4 runs (303 atoms): 21 to 100 s each on one H100."]}